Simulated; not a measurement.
{"property": "XPS core-level shifts at a defect", "host": "monoclinic HfO₂", "formula": "HfO2", "space_group": "P2_1/c", "defect": "Nb on a site of Hf next to Sn on a site of Hf", "symbol": "Nb_Hf–Sn_Hf(+1)", "charge": 1, "series": ["Core-level shifts of Nb in monoclinic HfO₂", "Core-level shifts of Sn in monoclinic HfO₂", "Core-level shifts of the host's atoms around a guest on a site of Hf next to Sn on a site of Hf in monoclinic HfO₂"], "method": "Every value is calculated by DFT, and not measured, in the plane-wave PAW program VASP 6.6.1. The cell has 144 sites, on a lattice from r²SCAN in our DFT code, with one mean-value k-point, a cutoff of 410 eV and the PAW files Hf_sv_GW, Nb_sv, O and Sn_d. The start is the lowest state of this charge in an earlier search of many sites, shapes and spins, in r²SCAN and HSE06. Its relaxation is in the meta-GGA r²SCAN, as a closed shell. That state's bonds, charges and core levels are used to choose at most three atoms, within 5.5 Å of the defect. On that structure, r²SCAN, the screened hybrid HSE06 and the GGA PBEsol give each one's binding energy as the difference of two total energies (ΔSCF), without and with a whole core hole. Its electron leaves the cell, the valence electrons relax, and the atoms and the other core electrons are held. The hole has no spin, and there is no spin–orbit coupling. Such an energy holds a constant of the PAW file, so only its shift is given, from a reference in the same supercell. Our own code aligns each cell with the perfect one by its far atoms' core levels, and takes out the potential of a charged defect's images, as Kumagai and Oba's point charges (Phys. Rev. B 89, 195205) in the crystal's calculated static permittivity. Bader charges are from critic2, with the smooth valence density summed in the whole density's basins, so they can differ from all-electron ones. The warm-ups start from neutral atoms' density, which in a charged cell draws a harmless warning from VASP's mixer (BRMIX).", "definitions": "A positive shift is to a higher binding energy. It's that between two peaks of one sample, with one Fermi level, in the limit of few defects. A defect that moves the Fermi level also moves all the peaks together, which isn't counted. A charged defect's own potential is counted, with no screening by free carriers or by a nearby defect of the other sign. The initial-state part is from the Kohn–Sham core level in the ground state, and the screening part is the rest, which is negative where the electrons screen the hole better than at the reference. The final state is the one that an SCF with a closed shell reached, and there are no satellites, widths or intensities. Few atoms lie beside a dilute defect, so a shift doesn't show that its peak could be seen. A small v is a vacancy.", "lab_check": "This method missed its lab check, whose mark was a mean miss of 25%. On 36 shifts of a host's atom with one or two known bonds changed, r²SCAN's mean miss was 0.63 eV, or 56% of the measured shifts' mean size (59% in HSE06 and 52% in PBEsol). Of the 34 that were measured at 0.3 eV or more, it gave 33 the right sign and 1 almost no shift, but it gave the smaller shift of Si–H in silicon the wrong sign. All are lines of O, C, Si, Ge or As, so no metal's line was checked, and none was measured at a lone defect in a bulk crystal. They are of the same bond at a surface, at an interface or in a film, where its strain, screening and charge differ. Our shift was too large in 13 of the 14 where our defect was charged (mostly O–H), and too small in 15 of the 22 where it was neutral. On 6 shifts between two forms of a guest, mostly in heavily doped or implanted samples, r²SCAN's mean miss was 2.55 eV (89%), with every sign right. Most of that miss is from two shifts in SiO₂ between forms of opposite charge, which it made about 2.5 times too large.", "known_error": "In our tests in r²SCAN, a cell about twice as large moved 35 shifts at 16 charged defects by a mean 0.02 eV (1.5% of their mean size) and at most 0.08, and 12 shifts at 6 neutral ones by a mean 0.04 eV (6%) and at most 0.15, at a deep defect in silicon. A cutoff of 600 eV with harder PAW files for the light elements moved 20 shifts by a mean 0.01 eV (0.7%). Like atoms' core levels in the perfect cells differ by up to 0.04 eV, and mostly by under 0.01, so a shift of under 0.1 eV means little. Searching 61 defects again, with three times the random moves, found a lower state at 7 of their 183 stable charges (4%).", "lines": [{"line": "Nb 3d", "atom": "Nb1", "which": "the defect's own Nb", "neighbours_in_r²SCAN": "7 O at 1.93 to 2.27 Å", "Bader_charge_in_r²SCAN_e": 2.83, "against": "the line of Nb_Hf(+1) in the same crystal", "shift_eV": {"r²SCAN": -0.11, "HSE06": -0.11, "PBEsol": -0.1}, "agreement_between_methods": "The three methods don't settle the sign, as at least one is within 0.1 eV of zero. They span 0.01 eV, or 9% of their mean size.", "parts_in_r²SCAN_eV": {"initial_state": -0.12, "screening": 0.01}, "alignment_and_images_included_in_r²SCAN_eV": 0.01, "reference_sites_in_r²SCAN": [{"neighbours": "7 O at 1.93 to 2.24 Å", "Bader_charge_e": 2.83}]}, {"line": "Sn 3d", "atom": "Sn2", "which": "the defect's own Sn", "neighbours_in_r²SCAN": "7 O at 2.02 to 2.52 Å", "Bader_charge_in_r²SCAN_e": 2.56, "against": "the line of Sn_Hf(0) in the same crystal", "shift_eV": {"r²SCAN": 0.18, "HSE06": 0.18, "PBEsol": 0.17}, "agreement_between_methods": "The three methods agree on the sign. They span 0.01 eV, or 6% of their mean size.", "parts_in_r²SCAN_eV": {"initial_state": 0.18, "screening": 0.0}, "alignment_and_images_included_in_r²SCAN_eV": 0.18, "reference_sites_in_r²SCAN": [{"neighbours": "7 O at 2.04 to 2.39 Å", "Bader_charge_e": 2.56}]}, {"line": "O 1s", "atom": "O8", "which": "the O whose bonds the defect changes most, or one of several such, which is on or near a site of its own, 2.1 Å from the nearest part of the defect", "neighbours_in_r²SCAN": "1 Sn at 2.07 Å, 1 Nb at 2.08 Å and 1 Hf at 2.10 Å", "Bader_charge_in_r²SCAN_e": -1.25, "against": "the line of O on the same kind of site in the perfect crystal", "shift_eV": {"r²SCAN": 0.44, "HSE06": 0.48, "PBEsol": 0.4}, "shift_from_the_mean_line_of_all_its_sites_eV": {"r²SCAN": 0.2, "HSE06": 0.22, "PBEsol": 0.17}, "agreement_between_methods": "The three methods agree on the sign. They span 0.08 eV, or 18% of their mean size.", "parts_in_r²SCAN_eV": {"initial_state": 0.69, "screening": -0.25}, "alignment_and_images_included_in_r²SCAN_eV": 0.21, "reference_sites_in_r²SCAN": [{"share": 0.5, "neighbours": "4 Hf at 2.14 to 2.25 Å", "Bader_charge_e": -1.35, "shift_from_the_mean_eV": 0.24}, {"is_this_atom's": true, "share": 0.5, "neighbours": "3 Hf at 2.04 to 2.14 Å", "Bader_charge_e": -1.29, "shift_from_the_mean_eV": -0.24}]}], "structure_in_r²SCAN": {"shape": "One Nb lies on a 7-fold site of Hf, with 7 O at 1.93 to 2.27 Å. One Sn lies on a 7-fold site of Hf, with 7 O at 2.02 to 2.52 Å. Those two atoms are 3.51 Å apart.", "largest_force_eV_per_Å": 0.04, "triplet_above_the_closed_shell_at_this_structure_and_k_point_eV": 3.8, "nearest_and_most_shifted_atoms": {"columns": "atom, x, y and z (Å from the defect's middle), Bader charge (e), and initial-state shift (eV; Hf 4f, Nb 3d, O 1s and Sn 3d) from its own site in the perfect crystal, or for one of the defect's own atoms from its reference", "rows": ["Nb1 0.193 -1.088 -1.360 +2.83 -0.12", "Sn2 -0.193 1.089 1.360 +2.56 +0.18", "O3 1.344 0.308 -2.026 -1.22 +0.89", "O4 1.812 -2.181 -1.047 -1.24 +0.65", "O5 -1.370 -0.141 -0.502 -1.28 +0.33", "O6 1.530 2.121 1.586 -1.29 +0.31", "O7 -0.427 -2.538 -2.683 -1.31 +0.53", "O8 0.874 -0.463 0.505 -1.25 +0.69", "O9 -0.901 2.401 -0.104 -1.33 +0.47", "O10 0.549 0.350 3.186 -1.29 +0.22", "O11 -1.770 -0.054 2.195 -1.34 +0.30", "O12 -1.301 2.585 2.493 -1.34 +0.28", "O13 -0.905 -0.094 -2.984 -1.31 +0.41", "O14 -0.864 -2.684 -0.132 -1.33 +0.18", "Hf15 2.264 1.466 3.487 +2.65 +0.10", "Hf16 2.634 -1.545 0.862 +2.66 +0.33"]}, "references": {"Nb_Hf(+1)": "One Nb lies on a 7-fold site of Hf, with 7 O at 1.93 to 2.24 Å.", "Sn_Hf(0)": "One Sn lies on a 7-fold site of Hf, with 7 O at 2.04 to 2.39 Å."}, "primitive_cell_Å": ["5.1136 0.0000 -0.0068", "0.0000 5.1816 0.0000", "-0.8647 0.0000 5.2237"], "supercell_matrix": [[-1, 2, -1], [1, 2, 1], [2, -1, -1]], "nearest_image_Å": 12.4}, "run_times": ["r²SCAN relaxation in VASP, with core levels and a triplet's single point, 3 runs (144 atoms): 909 to 1,467 s each on 16 vCPUs (AMD EPYC, Intel Xeon).", "r²SCAN relaxation of the perfect cell in VASP, with core levels and Bader charges (144 atoms): 341 s on 16 vCPUs (AMD EPYC).", "r²SCAN single point in VASP, and its Bader charges in critic2, 4 runs (144 atoms): 223 to 351 s each on 16 vCPUs (AMD EPYC, Intel Xeon).", "r²SCAN single points without a core hole and with each, in VASP, from a semilocal warm-up, 4 runs (144 atoms): 508 to 1,036 s each on 16 vCPUs (AMD EPYC, Intel Xeon).", "HSE06 single point without a core hole, in VASP, from a semilocal warm-up, 4 runs (144 atoms): 1,096 to 1,899 s each on 16 vCPUs (AMD EPYC, Intel Xeon).", "HSE06 single point with a core hole, in VASP, from a semilocal warm-up, 7 runs (144 atoms): 1,254 to 1,921 s each on 16 vCPUs (AMD EPYC, Intel Xeon).", "PBEsol single points without a core hole and with each, in VASP, from a semilocal warm-up, 4 runs (144 atoms): 199 to 790 s each on 16 vCPUs (AMD EPYC).", "PBEsol single point without a core hole, in VASP, from a semilocal warm-up (144 atoms): 222 s on 16 vCPUs (AMD EPYC)."]}